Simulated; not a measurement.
{"film": "amorphous In–Ga–Zn oxide (In:Ga:Zn = 3:2:1)", "defect": "one added H", "method": "Plane-wave PAW DFT in VASP 6.6.1, with the potentials In_d, Ga_d_GW, Zn, O and H, at 450 eV, in a periodic amorphous cell of about 72 metal atoms, made self-consistent at the one k-point (¼, ¼, ¼). Each run begins with a rough one in PBEsol, which in a charged cell gives a BRMIX warning, as it starts from neutral atoms. Every run is a single point at a structure that r²SCAN relaxed in our DFT code, in a cell that a learned potential had quenched. A defect's structure is a minimum from a search about one site. It needn't be the lowest there, nor its charge the stable one. The cell has one defect for about 100 O, and a uniform background cancels any charge. Its O are matched to the perfect film's by the least movement, which also names any vacant site, and a distance from the defect is from the nearest of that site and its H. r²SCAN and LAK are meta-GGAs, and HSE06 is a screened hybrid. A shift is a core electron's binding energy, as XPS sees it, less its element's mean in the perfect cell. An initial-state shift has no hole, and is that of the depth of r²SCAN's 1s level, for the metals too. A shift with the hole comes from the cost in total energy of taking an electron from one atom's O 1s, In 3d, Ga 2p or Zn 2p shell and out of the cell, while the valence electrons relax, without spin, and the atoms and the other core electrons are held. That cost less the 1s level's depth is set against its mean over eight O, or two atoms of that metal, drawn at random from the perfect cell, and the difference is added to the initial-state shift. A defect's cell is aligned with the perfect one on the levels of the half of the atoms that lie furthest from the defect. The atoms described are any hydroxyl's O, the nearest metal to any H on metal and, where electrons are trapped, the nearby metal or pair of metals whose spheres gain most s electrons in r²SCAN. Beside an H, those must also match the metals that hold the electrons in our DFT code. If that leaves no O or no metal, the most changed one is added, which is that within 4 Å whose 1s level the defect moves most, up or down. In, Ga and Zn count as bonded to O within 2.65, 2.35 and 2.5 Å, and to H within 2.45, 2.2 and 2.25, and H to O within 1.3.", "film's_making": "The film is modelled by 8 cubic, periodic and stoichiometric cells of 174 atoms, with no surface and no hydrogen of their own. A learned potential cooled each from a melt, at 10 K/ps from 1,900 to 700 K, at no pressure. r²SCAN relaxed the cells to zero pressure, though a cube keeps a shear stress of about 1 GPa, and aged them: it put a vacancy (neutral, and +2) or a proton at each O, or a hydride beside each metal atom, relaxed, undid that and relaxed again, and kept any form that was over 0.04 eV lower with no O–O or metal–metal bond. A wider search can still find lower ones. A sputtered or ALD film isn't made so, and its structure may differ.", "known_errors": "An initial-state shift can have the wrong sign beside a defect: in our first 450 or so defects, r²SCAN's hole added 0.4 to 1.0 eV at a hydroxyl, and took 0.3 to 1.0 eV from a metal with trapped electrons, 0.2 ± 0.1 from a hydride's metal and 0.1 ± 0.2 from an O beside a vacancy. Beside a charged defect that was alone, with no free carriers, the shifts would be roughly 0.2 eV higher for each positive charge and lower for each negative one, which can be 100% of them, and that isn't added. The few drawn atoms leave the zero of the shifts with a hole unsure by about 0.04 eV, or 8% of a shift of 0.5 eV. In five defects' cells, a cutoff of 600 eV or four k-points moved r²SCAN's shifts by at most 0.01 eV, or 2% of their mean size. Between gases, such shifts were within about 5% of those of PySCF with all electrons, though each metal had only two or three gases. No larger cell was tried, and no second code has repeated a film.", "lab_check": "Against hydroxyls' measured O 1s shifts in eight crystalline hydroxides and oxyhydroxides, r²SCAN's were 14% (0.16 eV) off on average, mostly too small, which passes our bar of 25%. LAK's and HSE06's were 12% off. In amorphous InGaZnO₄, ZnGa₂O₄ and ZnAl₂O₄, seven separations of O 1s from a metal's line, less the same in that metal's own oxide, were 92% (0.23 eV) off in r²SCAN, which misses that bar, though the sources themselves scatter by 0.1 to 0.3 eV. The shifts of metal–metal bonds in GaSe and InSe had the right sign and were 33% too small, but are too few for a test. No shift at a vacancy or a hydride was checked.", "series": "XPS shifts: added H atoms in amorphous In–Ga–Zn oxide (In:Ga:Zn = 3:2:1)", "cell": {"name": "cell 4, site 166", "atoms_with_no_defect": "In36 Ga24 Zn12 O102", "side_Å": 13.03, "film's_density_g/cm³": 6.15}, "charge": "+1", "hydrogen_is": "a hydroxyl", "atoms_within_4_Å_of_the_defect_or_described_below,_by_their_numbers_in_this_cell,_xyz_in_Å": "H 174: 0.00 0.00 0.00; O 134: 0.55 0.80 0.20; O 168: -0.49 -1.83 0.05; O 136: -2.20 0.72 0.13; Ga 39: 2.30 -0.01 0.53; In 14: -0.86 1.79 1.57; O 153: 1.34 -0.44 -2.25; In 22: 1.40 1.74 -1.77; O 166: 2.21 -1.79 0.48; In 0: -2.48 -1.50 -0.52; In 16: 0.57 -2.42 -1.61; O 115: -0.62 1.68 -2.42; O 132: -0.70 0.36 2.97; Ga 45: -2.21 1.94 -1.32; O 83: -1.45 -1.52 -2.50; O 101: 3.13 1.14 -0.62; O 107: 2.53 0.49 2.24; In 33: 0.52 -3.05 1.47; In 2: -0.32 -0.05 -3.57; O 140: -2.80 -1.88 1.89; O 89: 0.00 -2.07 3.28; In 4: 1.21 -0.32 3.69; Ga 46: -1.96 -0.94 3.32", "atoms": [{"line": "O 1s of atom 134", "is": "a hydroxyl's O", "neighbours_(and_how_many_O_each_metal_has)": "Ga at 1.95 Å (4 O), In at 2.20 Å (5 O), In at 2.35 Å (6 O); H at 0.990 Å", "from_the_defect_Å": 0.99, "in_the_perfect_film": "Ga at 1.85 Å (4 O), In at 2.05 Å (5 O), In at 2.12 Å (6 O)", "moved_from_there_Å": 0.35, "initial-state_shift_in_r²SCAN_eV": 1.39, "of_which_the_change_from_the_perfect_film_eV": 1.78, "shift_with_the_hole_eV": {"r²SCAN": 2.05, "LAK": 2.2, "HSE06": 2.09}}, {"line": "Ga 2p of atom 39", "is": "the most changed metal within 4 Å", "neighbours": "O at 1.79, 1.80, 1.83 and 1.95 Å; nearest metal In at 3.02 Å", "from_the_defect_Å": 2.36, "in_the_perfect_film": "O at 1.82, 1.83, 1.85 and 1.86 Å; nearest metal In at 2.90 Å", "moved_from_there_Å": 0.21, "initial-state_shift_in_r²SCAN_eV": 0.22, "of_which_the_change_from_the_perfect_film_eV": 0.49, "shift_with_the_hole_eV": {"r²SCAN": 0.26, "LAK": 0.24, "HSE06": 0.29}}], "other_atoms_within_4_Å": {"columns": "the atom (and its neighbours), its distance from the defect in Å, its initial-state shift in r²SCAN, and the change in that from the perfect film, in eV", "rows": ["O 168 (In3) 1.90 -0.01 0.43", "O 136 (In3Ga) 2.31 0.50 0.14", "In 14 (5 O) 2.53 0.35 0.46", "O 153 (In3Ga) 2.65 -0.04 0.08", "In 22 (6 O) 2.85 0.39 0.41", "O 166 (In2Ga, was In3Ga) 2.89 0.14 0.12", "In 0 (6 O) 2.95 0.17 0.16", "In 16 (6 O, was 7 O) 2.96 0.48 0.18", "O 115 (In2Ga) 3.01 0.24 0.04", "O 132 (In2Ga) 3.08 -0.19 0.12", "Ga 45 (4 O) 3.22 0.32 -0.01", "O 83 (In4) 3.27 0.24 0.09", "O 101 (In2GaZn) 3.39 0.57 0.44", "O 107 (InGa2) 3.41 0.31 0.14", "In 33 (6 O) 3.42 0.11 0.11", "In 2 (5 O) 3.59 0.34 0.09", "O 140 (In2Ga2) 3.87 0.41 0.08", "O 89 (In2Ga2) 3.88 0.15 0.03", "In 4 (6 O) 3.89 0.12 0.05", "Ga 46 (5 O) 3.97 0.04 0.06"]}, "initial-state_shifts_in_r²SCAN_of_the_cell's_101_O_other_than_a_hydroxyl's": {"mean_change_from_the_perfect_film_of_the_11_within_4_Å_eV": 0.16, "greatest_eV": {"here": 0.91, "at_the_same_sites_in_the_perfect_film": 0.91}, "number_over_+0.8_eV": {"here": 1, "at_the_same_sites_in_the_perfect_film": 1}}, "rough_addition_to_the_shifts_beside_the_defect_if_it_were_alone,_with_no_background_or_free_carriers,_as_a_point_charge_in_the_film's_calculated_static_permittivity_eV": 0.18, "mean_seconds_for_one_hole_on_16_vCPUs,_with_the_last_two_starting_from_r²SCAN's_orbitals": {"the start in PBEsol": 352, "r²SCAN": 508, "LAK": 695, "HSE06": 3488}, "run_times": ["r²SCAN ground state, with core levels and field gradients, in VASP, 2 runs (174 to 175 atoms): 538 to 548 s each on 16 vCPUs (AMD EPYC).", "single points with a core hole in r²SCAN, then LAK, then HSE06, in VASP, 2 runs (175 atoms): 4,690 to 5,399 s each on 16 vCPUs (AMD EPYC, Intel Xeon).", "LAK ground state, with core levels and field gradients, in VASP (175 atoms): 619 s on 16 vCPUs (AMD EPYC).", "HSE06 ground state, with core levels and field gradients, in VASP (175 atoms): 3,561 s on 16 vCPUs (AMD EPYC)."]}